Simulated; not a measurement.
{"formula": "TmFe2Ge2", "space_group": "I4/mmm", "property": "orbital make-up of the electronic states", "method": {"name": "r²SCAN, with Löwdin's projections of the states", "program": "our DFT code", "known_error": "In our tests on 61 crystals, our DFT code and VASP agreed within 0.05 eV on a centre and 1 point on a share nine times in ten, but another choice of orbitals often changes a share by 10 to 60% of itself, and typically moves a centre by 0.1 eV, or by 0.3 for an early metal's d and 0.7 for a metal's p."}, "notes": ["Our DFT code projects the states on free atoms' orbitals, made orthogonal by Löwdin's method, and our own script averages over energy, so counts and shares are approximate.", "A shell's centre is the mean energy of the middle 80% of its filled states, over all its element's atoms, and its marks are the means around their 10% and 90% points. Its count includes its share of the bonds, so a formally empty shell has one too.", "Energies are from the Fermi level, and states are counted down to −12 eV, or −17 for Tm 5d, Ge 4s and Ge 4p. A shell may have gaps between its marks, so its centre is a mean and needn't be a level. Weight in a distant band can pull a mark far out, and the centre too.", "Densities of states are of both spins, and are converged to about 5%, except beside narrow peaks and in dips. Those at the Fermi level are averaged over about 0.1 eV, so beside a steep edge they take in its tail.", "The rest of the states lies in shells that aren't named, such as most elements' outer s, or in no orbital, as between the atoms. Most metals' empty p shells aren't projected on, so their neighbours' counts and shares take in part of that weight.", "The d shell of Tm is wide enough to take in part of the neighbours' states, so its weight in the filled states and at the Fermi level can be too high.", "The remaining notes are on the crystal's structure and ground state.", "Tm is calculated as trivalent, with its 4f electrons held in the core, so their moment and levels are left out. Its PAW file is pslibrary's, regenerated with an added f projector that was set by agreement with VASP.", "r²SCAN can give a metal moments that are too large, or that the real one lacks, and can choose the wrong order."], "values": {"filled_shells": {"Tm 5d": {"electrons_per_atom": 2.3, "centre_eV": -2.98, "lower_mark_eV": -8.9, "upper_mark_eV": -0.5}, "Fe 3d": {"electrons_per_atom": 6.7, "centre_eV": -2.79, "lower_mark_eV": -4.5, "upper_mark_eV": -0.8}, "Ge 4s": {"electrons_per_atom": 1.3, "centre_eV": -9.55, "lower_mark_eV": -11.3, "upper_mark_eV": -5.1}, "Ge 4p": {"electrons_per_atom": 3.2, "centre_eV": -3.57, "lower_mark_eV": -6.6, "upper_mark_eV": -1.1}}, "states_at_the_fermi_level_per_eV_per_atom": 0.31, "mean_states_per_eV_per_atom_in_ranges_from_the_fermi_level": {"−1.5 to 0 eV": 0.67, "−0.3 to 0 eV": 0.39, "0 to 0.3 eV": 0.27, "0 to 1.5 eV": 0.66}, "shares_at_the_fermi_level_percent": {"Fe 3d": 51, "Tm 5d": 22, "Ge 4p": 20, "Ge 4s": 2, "the rest": 6}, "states_at_the_fermi_level_per_eV_per_atom_of_its_element": {"Tm 5d": 0.34, "Fe 3d": 0.4, "Ge 4s": 0.016, "Ge 4p": 0.15}}, "structure": {"cell": {"a": 3.876, "c": 10.846}, "sites": [["Tm", "2a", 0, 0, 0], ["Fe", "4d", 0, 0.5, 0.25], ["Ge", "4e", 0, 0, 0.3871]], "relaxed_in": "r²SCAN", "starting_structure": "a calculated one from the Materials Project"}, "ground_state": {"method": "r²SCAN", "program": "our DFT code", "energy_above_hull_meV_per_atom": 0, "magnetic_order_without_4f_moments": "ferromagnetic"}, "notes_on_the_results": {"notes": ["Within 1.5 eV of the Fermi level the density of states, per eV and atom and averaged over about 0.1 eV, is highest (1.31) at +1.15 eV. Within 1.5 eV of the Fermi level it is lowest (0.25) at +0.20 eV."]}, "run_times": {"this_property": ["Our DFT code, r²SCAN single point with density of states (5 atoms, 10×10×10 k-mesh, 18×18×18 k-mesh for the density of states, spin-polarised): 25 s on 16 vCPUs (AMD EPYC)."]}}